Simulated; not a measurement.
{"series": "Guests in place of Si at 0.0 and 4.5 Å in IrSi(011)", "what_changes": "the guest", "about": "These values are gathered from the members' own records, and the series may have further members that aren't given here. A pair of members is compared in the methods that have both. The methods disagree on it if two put it in opposite orders, each by more than any stated margin, and it's otherwise too close to tell if one is within that margin. Signs are counted likewise. A percentage is null where the mean size is within the margin. Agreement between methods doesn't show that they're right.", "quantities": [{"quantity": "the formation energy at the inner site, in eV", "methods_and_checks": ["Plane-wave PAW DFT in VASP 6.6.1, with its usual datasets at 450 eV. rev-vdW-DF2 made the structures, from the proposals of the learned potential PET-MAD. RPBE, BEEF-vdW and r²SCAN+rVV10 are single points on those, with all lengths scaled to each one's own lattice. The face is an ideal one, in a small cell with no other defect, and energies are electronic unless they say otherwise. The outer site is that element's outermost, and the inner one the deepest that was calculated on the same sublattice, each with its depth under the face's outermost atoms. B, C, N, O, P, S, the halogens, Ga, As, In and Sb are counted from their hydrides less H2, H from H2, Mn from its free atom, and the rest from their solids. Our check against measurements, mostly quoted ones, had only lone atoms in pure metals, with no halogen and only two on a lattice site. It added the interstitials' zero-point energies. For the deepest H's energy against the enthalpy of solution in the bulk, in 14 cases (H), rev-vdW-DF2 was off by a mean 0.11 eV (24% of their mean size), and by 21% in the changes between them, which met our mark. The first figure is 42% in RPBE, 52% in BEEF-vdW and 23% in r²SCAN+rVV10. For the face's state against the deepest, beside the enthalpy of segregation, in 15 cases (C, S, Si and H), rev-vdW-DF2 was off by a mean 0.29 eV (23% of their mean size), and by 56% in the changes between them, which missed our mark. The first figure is 25% in RPBE, 25% in BEEF-vdW and 30% in r²SCAN+rVV10. Those on a lattice site were off by 0.70 eV (50%) and 0.75 eV (79%), against measurements that we had marked beforehand as weak."], "members": [{"member": "H", "note": "At 0.0 Å the guest lies 2.1 Å off the site, at the side of the vacancy, whose own cost these energies include. At 4.5 Å the guest lies 1.1 Å off the site, at the side of the vacancy, whose own cost these energies include. The state at 4.5 Å has a whole plane of the film shifted sideways by 0.3 Å, so its energy may depend on the slab's size.", "rev-vdW-DF2": 2.77, "RPBE": 2.8, "BEEF-vdW": 2.78, "r²SCAN+rVV10": 2.85}, {"member": "C", "rev-vdW-DF2": 4.97, "RPBE": 5.35, "BEEF-vdW": 5.11, "r²SCAN+rVV10": 5.43}, {"member": "N", "note": "At 4.5 Å the guest lies 0.9 Å off the site, beside or over the vacancy, rather than in it.", "rev-vdW-DF2": 5.09, "RPBE": 5.48, "BEEF-vdW": 5.19, "r²SCAN+rVV10": 5.51}, {"member": "O", "note": "At 0.0 Å the guest lies 1.7 Å off the site, beside or over the vacancy, rather than in it. The state at 0.0 Å has a whole plane of the film shifted sideways by 0.3 Å, so its energy may depend on the slab's size. The state at 1.5 Å isn't the lowest that was found. A structure with the guest over 2.4 Å from the site lies 0.11 eV lower, in rev-vdW-DF2 on the structures' mesh, and such structures weren't sought for themselves.", "rev-vdW-DF2": 4.75, "RPBE": 5.15, "BEEF-vdW": 4.77, "r²SCAN+rVV10": 5.02}, {"member": "F", "note": "At 0.0 Å the guest lies 0.8 Å off the site, beside or over the vacancy, rather than in it. The state at 0.0 Å isn't the lowest that was found. A structure with one of the film's atoms moved by over 1.5 Å lies 0.85 eV lower, in rev-vdW-DF2 on the structures' mesh, and such structures weren't sought for themselves. The state at 1.5 Å isn't the lowest that was found. A structure with one of the film's atoms moved by over 1.5 Å lies 2.60 eV lower, in rev-vdW-DF2 on the structures' mesh, and such structures weren't sought for themselves.", "rev-vdW-DF2": 4.37, "RPBE": 4.66, "BEEF-vdW": 4.24, "r²SCAN+rVV10": 4.43}, {"member": "Mg", "note": "The state at 4.5 Å has a whole plane of the film shifted sideways by 0.4 Å, so its energy may depend on the slab's size.", "rev-vdW-DF2": 1.52, "RPBE": 1.58, "BEEF-vdW": 1.64, "r²SCAN+rVV10": 1.76}, {"member": "Al"}, {"member": "P", "rev-vdW-DF2": 0.01, "BEEF-vdW": 0.2}, {"member": "S", "note": "The state at 4.5 Å has a whole plane of the film shifted sideways by 0.3 Å, so its energy may depend on the slab's size.", "rev-vdW-DF2": 1.51, "RPBE": 2.14, "BEEF-vdW": 1.82, "r²SCAN+rVV10": 1.74}, {"member": "Cl", "note": "At 0.0 Å the guest lies 1.8 Å off the site, beside or over the vacancy, rather than in it. The state at 1.5 Å isn't the lowest that was found. A structure with the guest over 2.4 Å from the site lies 1.69 eV lower, in rev-vdW-DF2 on the structures' mesh, and such structures weren't sought for themselves. The state at 2.7 Å has a whole plane of the film shifted sideways by 0.3 Å, so its energy may depend on the slab's size. The state at 4.5 Å has a whole plane of the film shifted sideways by 0.3 Å, so its energy may depend on the slab's size.", "rev-vdW-DF2": 4.07, "RPBE": 4.71, "BEEF-vdW": 4.36, "r²SCAN+rVV10": 4.43}, {"member": "Ti", "note": "The state at 1.5 Å has a whole plane of the film shifted sideways by 0.3 Å, so its energy may depend on the slab's size. The state at 4.5 Å has a whole plane of the film shifted sideways by 0.5 Å, so its energy may depend on the slab's size."}, {"member": "Ni", "rev-vdW-DF2": 2.67, "RPBE": 2.68, "BEEF-vdW": 2.63, "r²SCAN+rVV10": 2.93}, {"member": "Cu", "rev-vdW-DF2": 2.54, "RPBE": 2.56, "BEEF-vdW": 2.51, "r²SCAN+rVV10": 2.73}, {"member": "Zn", "rev-vdW-DF2": 1.66, "RPBE": 1.73, "BEEF-vdW": 1.68, "r²SCAN+rVV10": 1.76}, {"member": "Ga", "BEEF-vdW": -0.4}, {"member": "Ge", "rev-vdW-DF2": 0.8, "BEEF-vdW": 0.9}, {"member": "As", "note": "The state at 4.5 Å has a whole plane of the film shifted sideways by 0.3 Å, so its energy may depend on the slab's size.", "rev-vdW-DF2": 0.1, "BEEF-vdW": 0.3}, {"member": "Br", "note": "At 0.0 Å the guest lies 1.9 Å off the site, beside or over the vacancy, rather than in it. The state at 1.5 Å isn't the lowest that was found. A structure with the guest over 2.4 Å from the site lies 1.43 eV lower, in rev-vdW-DF2 on the structures' mesh, and such structures weren't sought for themselves. The state at 2.7 Å has a whole plane of the film shifted sideways by 0.3 Å, so its energy may depend on the slab's size. The state at 4.5 Å has a whole plane of the film shifted sideways by 0.4 Å, so its energy may depend on the slab's size.", "rev-vdW-DF2": 3.76, "RPBE": 4.44, "BEEF-vdW": 4.12, "r²SCAN+rVV10": 4.17}, {"member": "Nb", "note": "The state at 1.5 Å has a whole plane of the film shifted sideways by 0.3 Å, so its energy may depend on the slab's size. The state at 2.7 Å has a whole plane of the film shifted sideways by 0.3 Å, so its energy may depend on the slab's size. The state at 4.5 Å has a whole plane of the film shifted sideways by 0.5 Å, so its energy may depend on the slab's size.", "rev-vdW-DF2": 1.09, "RPBE": 1.09, "BEEF-vdW": 1.27, "r²SCAN+rVV10": 1.16}, {"member": "Mo", "note": "The state at 1.5 Å has a whole plane of the film shifted sideways by 0.3 Å, so its energy may depend on the slab's size. The state at 2.7 Å has a whole plane of the film shifted sideways by 0.3 Å, so its energy may depend on the slab's size. The state at 4.5 Å has a whole plane of the film shifted sideways by 0.4 Å, so its energy may depend on the slab's size.", "rev-vdW-DF2": 2.1, "RPBE": 2.07, "BEEF-vdW": 2.26, "r²SCAN+rVV10": 2.26}, {"member": "Ru", "note": "The state at 1.5 Å has a whole plane of the film shifted sideways by 0.3 Å, so its energy may depend on the slab's size. The state at 2.7 Å has a whole plane of the film shifted sideways by 0.3 Å, so its energy may depend on the slab's size. The state at 4.5 Å has a whole plane of the film shifted sideways by 0.4 Å, so its energy may depend on the slab's size.", "rev-vdW-DF2": 3.11, "RPBE": 3.02, "BEEF-vdW": 3.16, "r²SCAN+rVV10": 3.3}, {"member": "Rh", "note": "The state at 1.5 Å has a whole plane of the film shifted sideways by 0.3 Å, so its energy may depend on the slab's size. The state at 2.7 Å has a whole plane of the film shifted sideways by 0.4 Å, so its energy may depend on the slab's size. The state at 4.5 Å has a whole plane of the film shifted sideways by 0.5 Å, so its energy may depend on the slab's size.", "rev-vdW-DF2": 2.97, "RPBE": 2.9, "BEEF-vdW": 3.02, "r²SCAN+rVV10": 3.19}, {"member": "Pd", "note": "The state at 1.5 Å has a whole plane of the film shifted sideways by 0.3 Å, so its energy may depend on the slab's size. The state at 4.5 Å has a whole plane of the film shifted sideways by 0.5 Å, so its energy may depend on the slab's size.", "rev-vdW-DF2": 3.02, "RPBE": 3.0, "BEEF-vdW": 3.12, "r²SCAN+rVV10": 3.32}, {"member": "Ag", "note": "The state at 1.5 Å isn't the lowest that was found. A structure with the guest over 2.4 Å from the site lies 0.31 eV lower, in rev-vdW-DF2 on the structures' mesh, and such structures weren't sought for themselves. The state at 4.5 Å has a whole plane of the film shifted sideways by 0.4 Å, so its energy may depend on the slab's size.", "rev-vdW-DF2": 3.51, "RPBE": 3.57, "BEEF-vdW": 3.69, "r²SCAN+rVV10": 3.87}, {"member": "In", "note": "The state at 1.5 Å isn't the lowest that was found. A structure with the guest over 2.4 Å from the site lies 0.11 eV lower, in rev-vdW-DF2 on the structures' mesh, and such structures weren't sought for themselves. The state at 4.5 Å has a whole plane of the film shifted sideways by 0.4 Å, so its energy may depend on the slab's size.", "rev-vdW-DF2": -0.09, "BEEF-vdW": 0.2, "r²SCAN+rVV10": 0.07}, {"member": "Sn", "note": "The state at 1.5 Å isn't the lowest that was found. A structure with the guest over 2.4 Å from the site lies 0.04 eV lower, in rev-vdW-DF2 on the structures' mesh, and such structures weren't sought for themselves. The state at 4.5 Å has a whole plane of the film shifted sideways by 0.3 Å, so its energy may depend on the slab's size.", "rev-vdW-DF2": 1.47, "RPBE": 1.61, "BEEF-vdW": 1.67, "r²SCAN+rVV10": 1.61}, {"member": "Sb", "note": "The state at 1.5 Å isn't the lowest that was found. A structure with the guest over 2.4 Å from the site lies 0.28 eV lower, in rev-vdW-DF2 on the structures' mesh, and such structures weren't sought for themselves. The state at 4.5 Å has a whole plane of the film shifted sideways by 0.3 Å, so its energy may depend on the slab's size.", "rev-vdW-DF2": -0.09, "r²SCAN+rVV10": 0.05}, {"member": "I", "note": "The state at 1.5 Å has a whole plane of the film shifted sideways by 0.3 Å, so its energy may depend on the slab's size. The state at 1.5 Å isn't the lowest that was found. A structure with the guest over 2.4 Å from the site lies 1.69 eV lower, in rev-vdW-DF2 on the structures' mesh, and such structures weren't sought for themselves. The state at 2.7 Å has a whole plane of the film shifted sideways by 0.3 Å, so its energy may depend on the slab's size. The state at 4.5 Å has a whole plane of the film shifted sideways by 0.4 Å, so its energy may depend on the slab's size.", "rev-vdW-DF2": 3.25, "RPBE": 3.95, "BEEF-vdW": 3.63, "r²SCAN+rVV10": 3.63}, {"member": "Hf", "note": "The state at 1.5 Å has a whole plane of the film shifted sideways by 0.3 Å, so its energy may depend on the slab's size. The state at 2.7 Å has a whole plane of the film shifted sideways by 0.3 Å, so its energy may depend on the slab's size. The state at 4.5 Å has a whole plane of the film shifted sideways by 0.5 Å, so its energy may depend on the slab's size."}, {"member": "Ta", "note": "The state at 1.5 Å has a whole plane of the film shifted sideways by 0.3 Å, so its energy may depend on the slab's size. The state at 2.7 Å has a whole plane of the film shifted sideways by 0.3 Å, so its energy may depend on the slab's size. The state at 4.5 Å has a whole plane of the film shifted sideways by 0.5 Å, so its energy may depend on the slab's size.", "r²SCAN+rVV10": 1.0}, {"member": "W", "note": "The state at 1.5 Å has a whole plane of the film shifted sideways by 0.3 Å, so its energy may depend on the slab's size. The state at 2.7 Å has a whole plane of the film shifted sideways by 0.3 Å, so its energy may depend on the slab's size. The state at 4.5 Å has a whole plane of the film shifted sideways by 0.4 Å, so its energy may depend on the slab's size.", "rev-vdW-DF2": 2.1, "RPBE": 2.06, "BEEF-vdW": 2.28, "r²SCAN+rVV10": 2.29}, {"member": "Ir", "note": "The state at 1.5 Å has a whole plane of the film shifted sideways by 0.3 Å, so its energy may depend on the slab's size. The state at 2.7 Å has a whole plane of the film shifted sideways by 0.4 Å, so its energy may depend on the slab's size. The state at 4.5 Å has a whole plane of the film shifted sideways by 0.5 Å, so its energy may depend on the slab's size.", "rev-vdW-DF2": 3.15, "RPBE": 3.06, "BEEF-vdW": 3.19, "r²SCAN+rVV10": 3.37}, {"member": "Pt", "note": "The state at 4.5 Å has a whole plane of the film shifted sideways by 0.5 Å, so its energy may depend on the slab's size.", "rev-vdW-DF2": 2.95, "RPBE": 2.9, "BEEF-vdW": 3.03, "r²SCAN+rVV10": 3.23}]}, {"quantity": "the energy at the outer site over that at the inner, in eV", "methods_and_checks": ["Plane-wave PAW DFT in VASP 6.6.1, with its usual datasets at 450 eV. rev-vdW-DF2 made the structures, from the proposals of the learned potential PET-MAD. RPBE, BEEF-vdW and r²SCAN+rVV10 are single points on those, with all lengths scaled to each one's own lattice. The face is an ideal one, in a small cell with no other defect, and energies are electronic unless they say otherwise. The outer site is that element's outermost, and the inner one the deepest that was calculated on the same sublattice, each with its depth under the face's outermost atoms. B, C, N, O, P, S, the halogens, Ga, As, In and Sb are counted from their hydrides less H2, H from H2, Mn from its free atom, and the rest from their solids. Our check against measurements, mostly quoted ones, had only lone atoms in pure metals, with no halogen and only two on a lattice site. It added the interstitials' zero-point energies. For the deepest H's energy against the enthalpy of solution in the bulk, in 14 cases (H), rev-vdW-DF2 was off by a mean 0.11 eV (24% of their mean size), and by 21% in the changes between them, which met our mark. The first figure is 42% in RPBE, 52% in BEEF-vdW and 23% in r²SCAN+rVV10. For the face's state against the deepest, beside the enthalpy of segregation, in 15 cases (C, S, Si and H), rev-vdW-DF2 was off by a mean 0.29 eV (23% of their mean size), and by 56% in the changes between them, which missed our mark. The first figure is 25% in RPBE, 25% in BEEF-vdW and 30% in r²SCAN+rVV10. Those on a lattice site were off by 0.70 eV (50%) and 0.75 eV (79%), against measurements that we had marked beforehand as weak."], "members": [{"member": "H", "note": "At 0.0 Å the guest lies 2.1 Å off the site, at the side of the vacancy, whose own cost these energies include. At 4.5 Å the guest lies 1.1 Å off the site, at the side of the vacancy, whose own cost these energies include. The state at 4.5 Å has a whole plane of the film shifted sideways by 0.3 Å, so its energy may depend on the slab's size.", "rev-vdW-DF2": -1.06, "RPBE": -1.11, "BEEF-vdW": -1.14, "r²SCAN+rVV10": -1.14}, {"member": "C", "rev-vdW-DF2": -1.02, "RPBE": -1.12, "BEEF-vdW": -1.08, "r²SCAN+rVV10": -1.06}, {"member": "N", "note": "At 4.5 Å the guest lies 0.9 Å off the site, beside or over the vacancy, rather than in it.", "rev-vdW-DF2": -1.47, "RPBE": -1.61, "BEEF-vdW": -1.59, "r²SCAN+rVV10": -1.57}, {"member": "O", "note": "At 0.0 Å the guest lies 1.7 Å off the site, beside or over the vacancy, rather than in it. The state at 0.0 Å has a whole plane of the film shifted sideways by 0.3 Å, so its energy may depend on the slab's size. The state at 1.5 Å isn't the lowest that was found. A structure with the guest over 2.4 Å from the site lies 0.11 eV lower, in rev-vdW-DF2 on the structures' mesh, and such structures weren't sought for themselves.", "rev-vdW-DF2": -1.83, "RPBE": -2.08, "BEEF-vdW": -2.04, "r²SCAN+rVV10": -2.01}, {"member": "F", "note": "At 0.0 Å the guest lies 0.8 Å off the site, beside or over the vacancy, rather than in it. The state at 0.0 Å isn't the lowest that was found. A structure with one of the film's atoms moved by over 1.5 Å lies 0.85 eV lower, in rev-vdW-DF2 on the structures' mesh, and such structures weren't sought for themselves. The state at 1.5 Å isn't the lowest that was found. A structure with one of the film's atoms moved by over 1.5 Å lies 2.60 eV lower, in rev-vdW-DF2 on the structures' mesh, and such structures weren't sought for themselves.", "rev-vdW-DF2": -1.92, "RPBE": -1.99, "BEEF-vdW": -1.93, "r²SCAN+rVV10": -1.9}, {"member": "Mg", "note": "The state at 4.5 Å has a whole plane of the film shifted sideways by 0.4 Å, so its energy may depend on the slab's size.", "rev-vdW-DF2": -1.23, "RPBE": -1.09, "BEEF-vdW": -1.31, "r²SCAN+rVV10": -1.41}, {"member": "Al", "RPBE": -0.18, "BEEF-vdW": -0.24, "r²SCAN+rVV10": -0.3}, {"member": "P", "rev-vdW-DF2": -0.4, "RPBE": -0.46, "BEEF-vdW": -0.46}, {"member": "S", "note": "The state at 4.5 Å has a whole plane of the film shifted sideways by 0.3 Å, so its energy may depend on the slab's size.", "rev-vdW-DF2": -1.53, "RPBE": -1.63, "BEEF-vdW": -1.68, "r²SCAN+rVV10": -1.64}, {"member": "Cl", "note": "At 0.0 Å the guest lies 1.8 Å off the site, beside or over the vacancy, rather than in it. The state at 1.5 Å isn't the lowest that was found. A structure with the guest over 2.4 Å from the site lies 1.69 eV lower, in rev-vdW-DF2 on the structures' mesh, and such structures weren't sought for themselves. The state at 2.7 Å has a whole plane of the film shifted sideways by 0.3 Å, so its energy may depend on the slab's size. The state at 4.5 Å has a whole plane of the film shifted sideways by 0.3 Å, so its energy may depend on the slab's size.", "rev-vdW-DF2": -2.83, "RPBE": -3.05, "BEEF-vdW": -3.12, "r²SCAN+rVV10": -3.14}, {"member": "Ti", "note": "The state at 1.5 Å has a whole plane of the film shifted sideways by 0.3 Å, so its energy may depend on the slab's size. The state at 4.5 Å has a whole plane of the film shifted sideways by 0.5 Å, so its energy may depend on the slab's size.", "rev-vdW-DF2": 0.02, "RPBE": 0.01, "BEEF-vdW": -0.15, "r²SCAN+rVV10": -0.08}, {"member": "Ni", "rev-vdW-DF2": -0.53, "RPBE": -0.65, "BEEF-vdW": -0.65, "r²SCAN+rVV10": -0.56}, {"member": "Cu", "rev-vdW-DF2": -0.67, "RPBE": -0.78, "BEEF-vdW": -0.83, "r²SCAN+rVV10": -0.68}, {"member": "Zn", "rev-vdW-DF2": -0.81, "RPBE": -0.87, "BEEF-vdW": -0.94, "r²SCAN+rVV10": -0.81}, {"member": "Ga", "rev-vdW-DF2": -0.64, "RPBE": -0.65, "BEEF-vdW": -0.77, "r²SCAN+rVV10": -0.67}, {"member": "Ge", "rev-vdW-DF2": -0.53, "RPBE": -0.52, "BEEF-vdW": -0.65, "r²SCAN+rVV10": -0.51}, {"member": "As", "note": "The state at 4.5 Å has a whole plane of the film shifted sideways by 0.3 Å, so its energy may depend on the slab's size.", "rev-vdW-DF2": -0.9, "RPBE": -0.93, "BEEF-vdW": -1.04, "r²SCAN+rVV10": -0.94}, {"member": "Br", "note": "At 0.0 Å the guest lies 1.9 Å off the site, beside or over the vacancy, rather than in it. The state at 1.5 Å isn't the lowest that was found. A structure with the guest over 2.4 Å from the site lies 1.43 eV lower, in rev-vdW-DF2 on the structures' mesh, and such structures weren't sought for themselves. The state at 2.7 Å has a whole plane of the film shifted sideways by 0.3 Å, so its energy may depend on the slab's size. The state at 4.5 Å has a whole plane of the film shifted sideways by 0.4 Å, so its energy may depend on the slab's size.", "rev-vdW-DF2": -2.88, "RPBE": -3.09, "BEEF-vdW": -3.24, "r²SCAN+rVV10": -3.23}, {"member": "Nb", "note": "The state at 1.5 Å has a whole plane of the film shifted sideways by 0.3 Å, so its energy may depend on the slab's size. The state at 2.7 Å has a whole plane of the film shifted sideways by 0.3 Å, so its energy may depend on the slab's size. The state at 4.5 Å has a whole plane of the film shifted sideways by 0.5 Å, so its energy may depend on the slab's size.", "BEEF-vdW": 0.05, "r²SCAN+rVV10": 0.13}, {"member": "Mo", "note": "The state at 1.5 Å has a whole plane of the film shifted sideways by 0.3 Å, so its energy may depend on the slab's size. The state at 2.7 Å has a whole plane of the film shifted sideways by 0.3 Å, so its energy may depend on the slab's size. The state at 4.5 Å has a whole plane of the film shifted sideways by 0.4 Å, so its energy may depend on the slab's size.", "rev-vdW-DF2": 0.56, "RPBE": 0.51, "r²SCAN+rVV10": 0.53}, {"member": "Ru", "note": "The state at 1.5 Å has a whole plane of the film shifted sideways by 0.3 Å, so its energy may depend on the slab's size. The state at 2.7 Å has a whole plane of the film shifted sideways by 0.3 Å, so its energy may depend on the slab's size. The state at 4.5 Å has a whole plane of the film shifted sideways by 0.4 Å, so its energy may depend on the slab's size.", "rev-vdW-DF2": -0.16, "RPBE": -0.27, "r²SCAN+rVV10": -0.29}, {"member": "Rh", "note": "The state at 1.5 Å has a whole plane of the film shifted sideways by 0.3 Å, so its energy may depend on the slab's size. The state at 2.7 Å has a whole plane of the film shifted sideways by 0.4 Å, so its energy may depend on the slab's size. The state at 4.5 Å has a whole plane of the film shifted sideways by 0.5 Å, so its energy may depend on the slab's size.", "rev-vdW-DF2": -0.71, "RPBE": -0.84, "BEEF-vdW": -1.03}, {"member": "Pd", "note": "The state at 1.5 Å has a whole plane of the film shifted sideways by 0.3 Å, so its energy may depend on the slab's size. The state at 4.5 Å has a whole plane of the film shifted sideways by 0.5 Å, so its energy may depend on the slab's size.", "rev-vdW-DF2": -1.11, "RPBE": -1.27, "BEEF-vdW": -1.47, "r²SCAN+rVV10": -1.28}, {"member": "Ag", "note": "The state at 1.5 Å isn't the lowest that was found. A structure with the guest over 2.4 Å from the site lies 0.31 eV lower, in rev-vdW-DF2 on the structures' mesh, and such structures weren't sought for themselves. The state at 4.5 Å has a whole plane of the film shifted sideways by 0.4 Å, so its energy may depend on the slab's size.", "rev-vdW-DF2": -1.62, "RPBE": -1.82, "BEEF-vdW": -2.01, "r²SCAN+rVV10": -1.8}, {"member": "In", "note": "The state at 1.5 Å isn't the lowest that was found. A structure with the guest over 2.4 Å from the site lies 0.11 eV lower, in rev-vdW-DF2 on the structures' mesh, and such structures weren't sought for themselves. The state at 4.5 Å has a whole plane of the film shifted sideways by 0.4 Å, so its energy may depend on the slab's size.", "rev-vdW-DF2": -1.4, "RPBE": -1.42, "BEEF-vdW": -1.63, "r²SCAN+rVV10": -1.49}, {"member": "Sn", "note": "The state at 1.5 Å isn't the lowest that was found. A structure with the guest over 2.4 Å from the site lies 0.04 eV lower, in rev-vdW-DF2 on the structures' mesh, and such structures weren't sought for themselves. The state at 4.5 Å has a whole plane of the film shifted sideways by 0.3 Å, so its energy may depend on the slab's size.", "rev-vdW-DF2": -1.26, "RPBE": -1.24, "BEEF-vdW": -1.48, "r²SCAN+rVV10": -1.3}, {"member": "Sb", "note": "The state at 1.5 Å isn't the lowest that was found. A structure with the guest over 2.4 Å from the site lies 0.28 eV lower, in rev-vdW-DF2 on the structures' mesh, and such structures weren't sought for themselves. The state at 4.5 Å has a whole plane of the film shifted sideways by 0.3 Å, so its energy may depend on the slab's size.", "rev-vdW-DF2": -1.57, "RPBE": -1.55, "BEEF-vdW": -1.73, "r²SCAN+rVV10": -1.69}, {"member": "I", "note": "The state at 1.5 Å has a whole plane of the film shifted sideways by 0.3 Å, so its energy may depend on the slab's size. The state at 1.5 Å isn't the lowest that was found. A structure with the guest over 2.4 Å from the site lies 1.69 eV lower, in rev-vdW-DF2 on the structures' mesh, and such structures weren't sought for themselves. The state at 2.7 Å has a whole plane of the film shifted sideways by 0.3 Å, so its energy may depend on the slab's size. The state at 4.5 Å has a whole plane of the film shifted sideways by 0.4 Å, so its energy may depend on the slab's size.", "rev-vdW-DF2": -3.27, "RPBE": -3.28, "BEEF-vdW": -3.45, "r²SCAN+rVV10": -3.53}, {"member": "Hf", "note": "The state at 1.5 Å has a whole plane of the film shifted sideways by 0.3 Å, so its energy may depend on the slab's size. The state at 2.7 Å has a whole plane of the film shifted sideways by 0.3 Å, so its energy may depend on the slab's size. The state at 4.5 Å has a whole plane of the film shifted sideways by 0.5 Å, so its energy may depend on the slab's size.", "RPBE": -0.29, "BEEF-vdW": -0.44}, {"member": "Ta", "note": "The state at 1.5 Å has a whole plane of the film shifted sideways by 0.3 Å, so its energy may depend on the slab's size. The state at 2.7 Å has a whole plane of the film shifted sideways by 0.3 Å, so its energy may depend on the slab's size. The state at 4.5 Å has a whole plane of the film shifted sideways by 0.5 Å, so its energy may depend on the slab's size.", "rev-vdW-DF2": 0.48, "RPBE": 0.48, "r²SCAN+rVV10": 0.43}, {"member": "W", "note": "The state at 1.5 Å has a whole plane of the film shifted sideways by 0.3 Å, so its energy may depend on the slab's size. The state at 2.7 Å has a whole plane of the film shifted sideways by 0.3 Å, so its energy may depend on the slab's size. The state at 4.5 Å has a whole plane of the film shifted sideways by 0.4 Å, so its energy may depend on the slab's size.", "rev-vdW-DF2": 0.86, "BEEF-vdW": 0.69}, {"member": "Ir", "note": "The state at 1.5 Å has a whole plane of the film shifted sideways by 0.3 Å, so its energy may depend on the slab's size. The state at 2.7 Å has a whole plane of the film shifted sideways by 0.4 Å, so its energy may depend on the slab's size. The state at 4.5 Å has a whole plane of the film shifted sideways by 0.5 Å, so its energy may depend on the slab's size.", "rev-vdW-DF2": -0.45, "RPBE": -0.58, "BEEF-vdW": -0.76, "r²SCAN+rVV10": -0.6}, {"member": "Pt", "note": "The state at 4.5 Å has a whole plane of the film shifted sideways by 0.5 Å, so its energy may depend on the slab's size.", "RPBE": -1.05, "BEEF-vdW": -1.23, "r²SCAN+rVV10": -1.07}]}]}